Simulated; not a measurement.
{"property": "formation energy and charge levels of a defect in a 2D semiconductor or insulator", "host": "monolayer WSe₂ (2H)", "formula": "WSe2", "defect": "an interstitial of B inside the layer", "symbol": "B_i", "series": ["Interstitials in monolayer WSe₂, with what is put in changing", "Monolayers with B as an interstitial, with the host changing"], "method": "Plane-wave PAW DFT in our DFT code, on a free-standing monolayer that repeats only in its plane, with no symmetry and no vibrations. r²SCAN+rVV10 made 90 rough relaxations in a cell of 48 sites at one k-point, from different sites, remade bonds, random moves and net spins, and from the lowest neutral shapes among 120 relaxations in the learned potential PET-MAD and in another. r²SCAN+rVV10 relaxed the lowest few at each charge in the main cell of 108 sites at Γ, and HSE06, which has no dispersion here, relaxed the lowest few of those, and each charge's shape at the next. r²SCAN+rVV10 also tried HSE06's lowest. rev-vdW-DF2 relaxed only r²SCAN+rVV10's lowest, or failing that HSE06's. Each of these three functionals has its own lattice, which is held. Forces were brought under 0.025 eV/Å. The charges from −2 to +2 were tried. The screened hybrid is a single point on HSE06's structure. It is r²SCAN with a share of exact exchange that follows the sheet's calculated screening, from 6% at short range to 100% at long range. Spin–orbit coupling is only in the values that name it, which are single points with any moment along the normal. Each listed charge's lowest state in the main cell was tested by our DFT code's search for lower electronic states. A charged cell is corrected to a lone defect by our own form of the dielectric-slab correction (after Komsa and others, Phys. Rev. X 4, 031044), with r²SCAN+rVV10's static polarisabilities and the far atoms' potentials.", "lab_check_and_known_error": "This kind missed its lab check for levels, sites and ionisation energies, and passed it for the type of doping. The levels were measured by tunnelling in Mo and W dichalcogenides on substrates, while these sheets are free, and are themselves uncertain by 0.1 to 0.35 eV. With spin–orbit shifts added, HSE06's one-electron levels missed 21 measured depths by 0.30 eV on average (14% of the gap, against a mark of 10%), mostly by being shallower, and ordered 87% of clearly different pairs rightly. Its charge transition levels missed 12 by 0.29 eV (15%), the screened hybrid's by 0.27 (14%), and both ordered only 55% rightly. HSE06 had the measured type of doping in 24 of 26 cases, and the site, shape or spin in 10 of 14, some of them measured on thicker crystals, and two hosts' ionisation energies missed by 3% on average. Before doubtful measurements were set aside those were 25 of 29, 10 of 15 and, for three hosts, 6%. No formation energy was checked against a measurement. In r²SCAN+rVV10, and mostly in Mo and W dichalcogenides, a cell about twice as large moved formation energies and levels by 0.02 eV on average (under 1% of the mean energy or gap), though a shallow carrier's can move by 0.2. In that functional VASP repeated 49 formation energies to 0.02 eV on average (0.7% of their mean size), and 99 levels to under 0.01 eV (0.3% of the gap). In 59 cases from across this kind, a search with three times the starts found an HSE06 state that was over 0.1 eV lower (4% of a typical gap) at 10 of 195 charges, by up to 0.85 eV, though at none in a Mo or W dichalcogenide.", "definitions": "A defect counts as named while its guests stay near their sites and no other atom leaves its own by most of a bond. Other defects of the same atoms, such as swaps, weren't searched in full. Charge transition levels are thermodynamic, between the lowest shapes and spins found at each charge, and include the weakly screened energy of charging a sheet in vacuum. Of the band gaps, only the screened hybrid's and G₀W₀'s have that energy too, so a level just beyond another method's edge (a negative depth) can be inside a free sheet's gap. The screened hybrid's depths can be a few tenths of an eV too large, as its gap is mostly wider than G₀W₀'s and lacks spin–orbit coupling. A substrate or a dielectric would narrow the gap, and make donors and acceptors shallower. A carrier spreads over the cell if its mean weight on the outer half of the atoms is over 60% of that on all. A charge that is only such a carrier isn't counted, and a method that doesn't hold a charge has no value for its levels. A defect that is positive at mid-gap acts as a donor, and one that is negative as an acceptor, while a neutral one may still be a deep trap. There two charges are given where a level lies within 0.1 eV, and a neutral defect's spread carrier counts as given up. The screening length is 2π times the in-plane polarisability. One-electron levels are Kohn–Sham eigenvalues above that method's valence band, aligned by the far atoms with no charge correction. They're among the ten bands on either side of the last filled one, less those that spread over the cell. Without spin or spin–orbit coupling each holds two electrons. HSE06's solid reservoirs have r²SCAN+rVV10's cells, which are scaled to its own minimum unless they hold layers, chains or molecules. In a limit that is rich in one of the host's elements, the monolayer sets the other's, and no further compound is considered. A method in which the monolayer is unstable against its elements has no such limits. Heights count from the bent sheet, and nearest atoms are in Å from the defect's middle, with z along the normal. Moments are Hirshfeld's. A small v is a vacancy.", "notes": ["In HSE06 and r²SCAN+rVV10 neutral B_i is metastable, since the same atoms are lower as another defect, which is described at the end. No barrier between them was calculated, and no other neutral value is of that form.", "In r²SCAN+rVV10 the level to the charge +2 lies well inside the valence band, and isn't listed.", "In r²SCAN+rVV10 the level to the charge -2 lies well inside the conduction band, and isn't listed."], "host_values": {"lattice_constants_Å": {"HSE06": [3.287], "r²SCAN+rVV10": [3.299], "rev-vdW-DF2": [3.304]}, "bonds_in_HSE06_Å": {"W–Se": [2.52]}, "band_gap_eV": {"HSE06": 2.08, "screened hybrid": 2.58, "r²SCAN+rVV10": 1.7, "rev-vdW-DF2": 1.6, "r²SCAN+rVV10 with spin–orbit coupling": 1.41, "G₀W₀ from r²SCAN, on HSE06's structure": 2.35}, "valence_band_from_the_vacuum_eV": {"HSE06": -5.47, "screened hybrid": -5.77, "r²SCAN+rVV10": -5.34, "rev-vdW-DF2": -5.31, "r²SCAN+rVV10 with spin–orbit coupling": -5.09}, "static_screening_length_in_r²SCAN+rVV10_Å": 44.1, "formation_energy_eV_per_formula_unit": {"HSE06": -1.94, "r²SCAN+rVV10": -1.62, "rev-vdW-DF2": -1.48}}, "formation_energy_when_neutral_eV": {"caution": "Some of these results are doubtful; see the notes after them.", "from α-B": {"HSE06": 3.0, "r²SCAN+rVV10": 3.02, "rev-vdW-DF2": 2.91}, "notes_on_the_results": {"caution": ["At the charge 0 the same atoms were 0.1 eV lower as another defect, in HSE06, which isn't counted."]}}, "energy_released_as_the_free_neutral_atom_joins_the_sheet_eV": {"HSE06": 3.21, "r²SCAN+rVV10": 3.27, "rev-vdW-DF2": 3.28}, "charge_with_the_Fermi_level_at_mid_gap": {"HSE06": "0", "screened hybrid": "0", "r²SCAN+rVV10": "0", "rev-vdW-DF2": "0"}, "charges_stable_within_the_gap": {"HSE06": [1, 0, -1], "screened hybrid": [1, 0, -1]}, "charge_transition_levels": [{"transition": "(+1/0)", "caution": "Some of these results are doubtful; see the notes after them.", "from_the_vacuum_eV": {"HSE06": -4.78, "screened hybrid": -4.81, "r²SCAN+rVV10": -4.82, "rev-vdW-DF2": -4.83, "r²SCAN+rVV10 with spin–orbit coupling": -4.81}, "above_the_valence_band_eV": {"HSE06": 0.69, "screened hybrid": 0.95, "r²SCAN+rVV10": 0.53, "rev-vdW-DF2": 0.48, "r²SCAN+rVV10 with spin–orbit coupling": 0.28}, "below_the_conduction_band_eV": {"HSE06": 1.39, "screened hybrid": 1.62, "r²SCAN+rVV10": 1.17, "rev-vdW-DF2": 1.12, "r²SCAN+rVV10 with spin–orbit coupling": 1.13}, "notes_on_the_results": {"caution": ["At the charge 0 the same atoms were 0.1 eV lower as another defect, in HSE06, which isn't counted."]}}, {"transition": "(0/-1)", "caution": "Some of these results are doubtful; see the notes after them.", "from_the_vacuum_eV": {"HSE06": -4.21, "screened hybrid": -4.2, "r²SCAN+rVV10": -4.21, "rev-vdW-DF2": -4.27, "r²SCAN+rVV10 with spin–orbit coupling": -4.19}, "above_the_valence_band_eV": {"HSE06": 1.26, "screened hybrid": 1.57, "r²SCAN+rVV10": 1.14, "rev-vdW-DF2": 1.04, "r²SCAN+rVV10 with spin–orbit coupling": 0.9}, "below_the_conduction_band_eV": {"HSE06": 0.81, "screened hybrid": 1.01, "r²SCAN+rVV10": 0.57, "rev-vdW-DF2": 0.56, "r²SCAN+rVV10 with spin–orbit coupling": 0.51}, "notes_on_the_results": {"caution": ["At the charge 0 the same atoms were 0.1 eV lower as another defect, in HSE06, which isn't counted."]}}], "agreement_of_the_methods": "HSE06, r²SCAN+rVV10 and rev-vdW-DF2 agree on the sign of the formation energy from the elements, and span 0.11 eV, or 4% of the largest. HSE06, screened hybrid, r²SCAN+rVV10 and rev-vdW-DF2 agree on its charge at mid-gap. From the vacuum, the 4 functionals' (+1/0) levels span 0.05 eV, or 2% of HSE06's gap. From the vacuum, the 4 functionals' (0/-1) levels span 0.07 eV, or 3% of HSE06's gap.", "states": [{"charge": 1, "method": "HSE06", "net_spin_μB": 0, "structure": "One B lies in the sheet's middle plane, in a hollow, with 3 W at 1.99 and 2.20 (×2) Å and 4 Se at 2.32 Å.", "Bader_charges_e": ["B -0.14"], "one_electron_levels_in_the_gap_eV": {"HSE06": ["1.48: empty, 60% on W, 32% on Se, 8% on B", "2.02: empty, 53% on W, 46% on Se"], "r²SCAN+rVV10 with spin–orbit coupling": ["0.86 (×2): empty", "1.36 (×2): empty"]}, "charge_correction_eV": 0.76, "nearest_atoms": ["B 0.00 0.00 0.00", "W 0.00 1.99 0.00", "W -1.61 -1.50 0.00", "W 1.61 -1.49 0.00", "Se -1.57 0.59 1.60", "Se -1.57 0.59 -1.60", "Se 1.58 0.59 1.60", "Se 1.58 0.59 -1.60", "Se 0.00 -2.43 1.71", "Se 0.00 -2.43 -1.71", "W -3.26 1.55 0.00", "W 3.27 1.55 0.00"]}, {"charge": 0, "method": "HSE06", "net_spin_μB": 1, "structure": "One B lies in the sheet's middle plane, in a hollow, with 3 W at 2.04 and 2.19 (×2) Å and 4 Se at 2.39 Å.", "largest_moments_μB": ["W 0.29", "W 0.29", "B 0.08", "W 0.06"], "Bader_charges_e": ["B -0.08"], "one_electron_levels_in_the_gap_eV": {"HSE06": ["0.52: up, filled, 56% on W, 34% on Se, 10% on B", "1.41: down, empty, 59% on W, 31% on Se, 11% on B"], "r²SCAN+rVV10 with spin–orbit coupling": ["0.38: filled", "0.82: empty"]}, "nearest_atoms": ["B 0.00 0.00 0.00", "W 0.00 2.04 0.00", "W 1.75 -1.32 0.00", "W -1.75 -1.32 0.00", "Se 1.61 0.73 1.61", "Se 1.61 0.73 -1.61", "Se -1.61 0.73 1.61", "Se -1.61 0.73 -1.61", "Se 0.00 -2.23 1.66", "Se 0.00 -2.23 -1.66", "W 3.28 1.69 0.00", "W -3.28 1.69 0.00"], "next_states_found": [{"higher_by_eV": {"HSE06": 0.03}, "net_spin_μB": 1, "structure": "One B lies in the sheet's middle plane, in a hollow, with 3 W at 2.08 (×2) and 2.28 Å and 2 Se at 2.26 Å."}]}, {"charge": -1, "method": "HSE06", "net_spin_μB": 0, "structure": "One B lies in the sheet's middle plane, in a hollow, with 3 W at 2.15 Å.", "Bader_charges_e": ["B -0.01"], "one_electron_levels_in_the_gap_eV": {"HSE06": ["0.40 (×2): filled, 52% on W, 36% on Se, 12% on B"], "r²SCAN+rVV10 with spin–orbit coupling": ["0.11 (×2): filled", "0.38 (×2): filled"]}, "charge_correction_eV": 0.74, "nearest_atoms": ["B 0.00 0.00 0.00", "W 0.00 2.15 0.00", "W -1.86 -1.08 0.00", "W 1.86 -1.08 0.00", "Se -1.65 0.95 1.62", "Se -1.65 0.95 -1.61", "Se 1.66 0.95 1.62", "Se 1.66 0.95 -1.61", "Se 0.00 -1.91 1.62", "Se 0.00 -1.91 -1.61", "W -3.31 1.91 0.00", "W 3.31 1.91 0.00", "W 0.00 -3.82 0.00"]}], "lowest_neutral_shapes_of_the_search": [{"method": "r²SCAN+rVV10, roughly, in the small cell", "above_the_lowest_eV": 0.0, "net_spin_μB": 1, "structure": "One B lies in the sheet's middle plane, in a hollow, with 3 W at 2.04 and 2.20 (×2) Å and 4 Se at 2.40 Å."}, {"method": "r²SCAN+rVV10, roughly, in the small cell", "above_the_lowest_eV": 0.01, "net_spin_μB": 1, "structure": "One B lies in the sheet's middle plane, in a hollow, with 3 W at 2.08 (×2) and 2.28 Å and 2 Se at 2.27 Å."}, {"method": "r²SCAN+rVV10, roughly, in the small cell", "above_the_lowest_eV": 0.8, "net_spin_μB": 1, "structure": "One B lies 0.66 Å from the sheet's middle plane, in a hollow, with 2 Se at 2.01 and 2.12 Å and 3 W at 2.07, 2.25 and 2.49 Å. Of the host's atoms, these have drawn together: W–W from 3.30 to 2.89 Å. Of the host's atoms, these have drawn apart: Se–W from 2.53 to 3.34 Å."}], "the_same_neutral_atoms_as_another_defect": {"lower_by_eV": {"HSE06": 0.1, "r²SCAN+rVV10": 0.24}, "method": "HSE06", "net_spin_μB": 1, "structure": "One Se lies 1.13 Å outwards and 0.71 Å sideways from a site of Se, with 1 B at 1.84 Å and 1 W at 2.85 Å. From it, that site's other neighbours are 2 W at 3.70 Å. One B lies 0.41 Å inwards and 0.26 Å sideways from a site of Se, with 1 Se at 1.84 Å and 3 W at 2.20 (×2) and 2.35 Å."}, "run_times": ["r²SCAN+rVV10 single point in our DFT code (48 atoms): 18 s on 4 vCPUs (AMD EPYC).", "r²SCAN+rVV10 rough relaxations of the search, up to eight in turn, in our DFT code, 18 runs (49 atoms): 31 to 2,968 s each on 4 vCPUs (AMD EPYC, Intel Xeon).", "relaxations with a learned potential, and not DFT (49 atoms): 10 s on one shared H100.", "relaxations with the learned potential PET-MAD, and not DFT (49 atoms): 131 s on 16 vCPUs (AMD EPYC).", "r²SCAN+rVV10 single point in our DFT code, 5 runs (108 to 109 atoms): 36 to 131 s each on 16 vCPUs (AMD EPYC, Intel Xeon).", "r²SCAN+rVV10 relaxation in our DFT code, 14 runs (109 atoms): 75 to 466 s each on 16 vCPUs (AMD EPYC, Intel Xeon).", "HSE06 single point in our DFT code (108 atoms): 14 s on one H200.", "HSE06 relaxation in our DFT code, 8 runs (109 atoms): 12 to 38 s each on one H200.", "r²SCAN+rVV10 search for a lower electronic state in our DFT code, 5 runs (109 atoms): 295 to 606 s each on 16 vCPUs (AMD EPYC, Intel Xeon).", "HSE06 search for a lower electronic state in our DFT code, 4 runs (109 atoms): 37 to 56 s each on one H200.", "HSE06 relaxation in our DFT code (109 atoms): 16 s on one H100.", "screened hybrid single point in our DFT code (108 atoms): 24 s on one H100.", "screened hybrid single point with a search for a lower electronic state in our DFT code, 3 runs (109 atoms): 44 to 95 s each on one H200.", "rev-vdW-DF2 single point in our DFT code (108 atoms): 27 s on 16 vCPUs (AMD EPYC).", "rev-vdW-DF2 relaxation with a search for a lower electronic state in our DFT code, 3 runs (109 atoms): 91 to 299 s each on 16 vCPUs (AMD EPYC).", "r²SCAN+rVV10 spin–orbit single point in our DFT code (108 atoms): 14 s on one H100.", "r²SCAN+rVV10 spin–orbit single point with a search for a lower electronic state in our DFT code, 3 runs (109 atoms): 18 to 43 s each on one H200.", "HSE06 search for a lower electronic state in our DFT code (109 atoms): 56 s on one H100."]}